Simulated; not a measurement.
{"formula": "LuDyO3", "space_group": "Ia-3", "property": "random alloy", "of": {"alloy": "(Lu1-xDyx)2O3", "x": 0.5}, "method": {"name": "r²SCAN on a special quasirandom cell of 120 atoms, at 0 K and without the entropy of mixing; the gap is HSE06's without spin–orbit coupling, self-consistent on one k-point, plus what a dense mesh adds in the end members, and with degenerate band edges averaged", "program": "Our DFT code, and icet 4.0 for the arrangement", "known_error": "In our tests on crystals other than halides to which it gave 4 to 6 eV, HSE06 missed 14 measured band gaps by 0.4 eV on average, nearly always too narrow, and 28 edges of absorption by as much, either way; in 15 alloys, mostly of tetrahedral semiconductors, its bowing was 0.2 eV off on average."}, "notes": ["Those differ slightly, which adds to the error of any difference between the runs, and can by itself fail a check.", "Real 4f levels can lie within the gap, and absorb light below it.", "The distances are means over each shared site's 6 nearest atoms.", "Lu is spread evenly over 2 kinds of site, though real atoms may prefer one.", "Dy is calculated as trivalent, with its 4f electrons held in the core, so their moment and levels are left out. Its PAW file is pslibrary's, regenerated with an added f projector that was set by agreement with VASP.", "Holding 4f in the core leaves false steps in formation energy from one lanthanide to the next. In our tests against measurement, and relative to La₂O₃, the sesquioxides in plain r²SCAN are bound too weakly by 0.4 eV for each Pr, 0.25 for Nd and 0.1 for Sm, and too strongly by up to 0.1 for Tb to Er and 0.2 for Tm. Gd's and Lu's, with 4f in the valence, are 0.15 and 0.2 too weak on that scale. The steps are smaller in alloys. A frozen 4f shell overstates the lanthanides' contraction. In our r²SCAN tests against measured cells, insulators' volumes were typically 2% too large with Pr or Nd and 1 to 2% too small with Dy to Tm, against 0.5% too large with Y, La or Lu."], "caution": "Some of these results are doubtful; see the notes after them.", "structure": {"cell": {"a": 10.478}, "sites": [[{"Lu": 0.5, "Dy": 0.5}, "8a", 0, 0, 0], [{"Lu": 0.5, "Dy": 0.5}, "24d", 0.2828, 0, 0.25], ["O", "48e", 0.0981, 0.1414, 0.6297]], "relaxed_in": "r²SCAN", "starting_structure": "one between the relaxed Lu2O3 and Dy2O3, both begun in the structure of Lu2O3, which is a calculated one from the Materials Project"}, "values": {"band_gap_eV": 5.4, "band_gap_with_spin_orbit_eV": null, "gap_type": null, "valence_top_at": "Γ", "conduction_bottom_at": "Γ", "bowing_at_this_x_eV": 0.12, "end_members_gaps_in_this_structure_eV": {"Lu2O3": 5.36, "Dy2O3": 5.48}, "mixing_energy_meV_per_atom": 2.7, "interaction_parameter_eV_per_shared_site": 0.027, "formation_energy_eV_per_atom": -3.883, "density_g_per_cm3": 8.9, "volume_Å3_per_atom": 14.38, "volume_above_vegards_law_percent": 0.0, "mean_nearest_neighbour_distances_Å": {"Lu–O": 2.24, "Dy–O": 2.27}}, "ground_state": {"method": "r²SCAN", "program": "our DFT code", "energy_above_hull_meV_per_atom": 3}, "notes_on_the_results": {"notes": ["The direct and indirect gaps are too close to tell which is the smaller.", "The gap with spin–orbit coupling isn't given, since our DFT code can't add it with the PAW data that hold the 4f electrons of Dy in the core.", "Holding 4f in the core leaves false steps in volume: in our tests it was about 2% too large with Pr or Nd and 1 to 2% too small with Dy to Tm, against about 0.5% too large with La, Y or Lu. So the end members' difference in size, and the mixing energy that comes from it, can be far off where that difference is small.", "The structure is the supercell's average, in Lu2O3's symmetry, and the atoms lie up to 0.06 Å from its sites. A learned potential took the relaxation's first steps, and DFT finished it.", "The formation energy is relative to hcp Dy, hcp Lu (ferromagnetic in r²SCAN, unlike the real metal; the moments lower it by about 25 meV per atom) and O₂ molecules.", "Another structure of this formula, one from the Materials Project in space group Pnma, lies 68 meV per atom above the crystal."]}, "run_times": {"this_property": ["The learned potential PET-MAD, first guess at the structure, which DFT may not use (40 atoms): 12 s on 4 vCPUs (Intel Xeon).", "Our DFT code, r²SCAN single point, 3 runs (40 atoms): from 19 s (24 k-points) to 81 s (3×3×3 k-mesh, spin-polarised) on 4 vCPUs, summing to 2.1 min.", "Our DFT code, r²SCAN single point, 3 runs (40 atoms): from 9 s (5×5×5 k-mesh) to 10 s (3×3×3 k-mesh, spin-polarised) on 16 vCPUs (AMD EPYC), summing to 28 s.", "Our DFT code, r²SCAN relaxation, 3 runs: from 8 s (40 atoms, 3×3×3 k-mesh, 5 steps) to 1.8 min (120 atoms, 2×2×2 k-mesh, 4 steps) on 16 vCPUs (AMD EPYC), summing to 2.1 min.", "Our DFT code, r²SCAN single point with band energies, 4 runs: from 9 s (40 atoms, 3×3×3 k-mesh, bands at 12 k-points) to 40 s (120 atoms, 1 k-point, bands at 4 k-points) on 16 vCPUs (AMD EPYC), summing to 77 s.", "Our DFT code, r²SCAN single point with band energies (40 atoms, 3×3×3 k-mesh, bands at 2 k-points): 39 s on 4 vCPUs (Intel Xeon).", "The learned potential PET-OMat, first guess at the structure, which DFT may not use (40 atoms): 12 s on 4 vCPUs (AMD EPYC).", "The learned potential PET-OMat, relaxations of the shaken end members, with the choice of their supercell (120 atoms): 54 s on 4 vCPUs (AMD EPYC).", "Our DFT code, HSE06 single point with band energies (40 atoms, 3×3×3 k-mesh, bands at 2 k-points): 69 s on 32 vCPUs (AMD EPYC).", "Our DFT code, HSE06 single point with band energies (40 atoms, 3 k-points, bands at 2 k-points): 1.7 min on 16 vCPUs (AMD EPYC).", "Our DFT code, HSE06 single point with band energies, 2 runs (40 atoms, bands at 2 k-points): 2.1 min (2×2×2 k-mesh) and 2.9 min (3 k-points) on 16 vCPUs (AMD EPYC).", "icet and the learned potential PET-OMat, search for a special quasirandom structure, and its relaxation to start DFT from (120 atoms): 49 s on 4 vCPUs (AMD EPYC).", "Our DFT code, HSE06 single point with unfolded bands (120 atoms, 1 k-point, bands at 2 k-points): 26 min on 32 vCPUs (AMD EPYC).", "Together these used 17 vCPU-hours.", "Its runs, timed or not, include those on its pure end members."]}}